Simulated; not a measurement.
{"formula": "InAlO3", "space_group": "P6_3/mmc", "property": "point defect", "of": {"defect": "In on Al's site"}, "method": {"name": "HSE06 supercell at one k-point, with the atoms held where r²SCAN left them after a search in PBEsol, and corrected for its size", "program": "VASP 6.6.1, with our DFT code for the band gap and the permittivities, and pydefect 0.10.1 for the correction", "known_error": "This sort of defect wasn't checked systematically, but donors' levels deeper than 0.1 eV were 0.3 eV from measured ones on average, and anion vacancies' 0.5 eV."}, "notes": ["Charges from +2 to −2 were calculated, in a supercell of 90 atoms whose images lie 9.8 Å apart. There, at one mean-value k-point, away from Γ, VASP relaxed 17 defect structures with PBEsol, and then, with r²SCAN, the best at each charge that the defect held. A relaxation stops, often at its first step in the second functional, once it is predicted to gain under 4 meV more in the first or 8 meV in the second, and that gain is counted. One that runs out of steps may have up to 50 meV left. The size correction (after Kumagai and Oba) uses a static permittivity of 8.9 to 11.7 by axis.", "An electron that might trap itself beside it wasn't sought.", "The remaining notes are on the crystal's structure and ground state.", "The gap in r²SCAN is typically 20 to 30% too narrow, by our tests."], "caution": "Some of these results are doubtful; see the notes after them.", "values": {"stable_charges": null, "transition_levels": null}, "structure": {"cell": {"a": 3.251, "c": 11.871}, "sites": [["In", "2a", 0, 0, 0], ["Al", "2c", "1/3", "2/3", 0.25], ["O", "2b", 0, 0, 0.25], ["O", "4f", "1/3", "2/3", 0.0917]], "relaxed_in": "r²SCAN", "starting_structure": "a calculated one from the Materials Project"}, "ground_state": {"method": "r²SCAN", "program": "our DFT code", "energy_above_hull_meV_per_atom": 32, "magnetic_order": "none"}, "notes_on_the_results": {"notes": ["VASP then ran HSE06 on two of the defect's structures and on the perfect cell, with the atoms held. Those are the states that were stable in r²SCAN or might become so, and the hybrid hasn't tested any other charge. The valence-band top is the perfect cell's highest level, moved by r²SCAN's step from its k-point to the true top, and the gap of 4.1 eV is HSE06's by our DFT code.", "Its levels in HSE06 aren't settled, since the study in r²SCAN, with self-interaction taken out, traps a hole on it, and the hybrid binds it less than that study does, and by under 0.6 eV if at all, on a structure from that study.", "Counting from the valence-band top, the study from r²SCAN's energies, in the same gap, has (+1/0) at 0.60 eV. That study's energy at a charge of +1 isn't plain r²SCAN's, whose self-interaction tends to spread a carrier. The trapped hole's energy is taken from its orbital, as calculated in the same structure without that carrier. Not all of that study's levels are settled.", "These further numbers aren't settled. By HSE06's own states, at +1 and 0, (+1/0) lies 0.12 eV above the valence-band top.", "The remaining notes are on the crystal's structure and ground state.", "An estimate puts this formula's other structure higher. It rests on a stored DFT result in our DFT code's r²SCAN+rVV10, shifted by a fit to the scale of our DFT code's r²SCAN. Only the shift depends on a structure that a learned potential relaxed."]}, "run_times": {"this_property": ["Our DFT code, r²SCAN single point (10 atoms, 98 k-points): 3 s on 4 vCPUs (AMD EPYC 9R45).", "Our DFT code, HSE06 single point with band energies (10 atoms, 72 k-points, bands at 1 k-point): 7 s on 16 vCPUs (AMD EPYC).", "Our DFT code, r²SCAN single point with band energies (10 atoms, 243 k-points, bands at 4 k-points): 6 s on 4 vCPUs (AMD EPYC 7R13).", "Our DFT code, r²SCAN DFPT Γ-point phonons, permittivity and Born charges with their ground state (10 atoms, 98 k-points, further k-points of its own for the field's response): 20 s on 4 vCPUs (AMD EPYC 9R45).", "pydefect, finite-size charge corrections, 19 runs: 2 to 7 s each on 4 vCPUs, summing to 54 s.", "Its runs, timed or not, include those on the perfect crystal, and the semilocal search for the defect's structures."]}}